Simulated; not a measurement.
{"formula": "Dy", "space_group": "P6_3/mmc", "property": "relaxed structure and ground state", "method": {"name": "revPBE+D3", "program": "our DFT code", "in_general": "The crystal is relaxed with density functional theory in our DFT code, a plane-wave PAW code, using revPBE+D3, with spin. That is revPBE, a GGA functional, with the D3(BJ) correction for dispersion forces. DFT starts from a learned potential's guess (PET-MAD or PET-OMat) where that lies near the starting structure, and from the starting structure too where the guess goes far. A few collinear magnetic orders are tried wherever a moment survives, and the relaxation keeps the starting symmetry unless such an order lowers it. All this is at 0 K, for perfectly ordered crystals, without zero-point energy, spin–orbit coupling or a Hubbard U.", "caveats": ["Holding 4f in the core can leave false steps in formation energy against La and Lu, which keep it in the valence. We haven't measured them in revPBE+D3. A frozen 4f shell overstates the lanthanides' contraction. In our r²SCAN tests against measured cells, insulators' volumes were typically 2% too large with Pr or Nd and 1 to 2% too small with Dy to Tm, against 0.5% too large with Y, La or Lu.", "Our PAW files hold the 4f electrons of Dy in the core, as those of a trivalent ion, so its 4f moments and levels are left out unless a method treats that shell by name."]}, "notes": ["Dy is calculated as trivalent, with its 4f electrons held in the core, so their moment and levels are left out. Its PAW file is pslibrary's, regenerated by Quantum ESPRESSO 7.5's atomic code with an added f projector that was set by agreement with VASP.", "Holding 4f in the core can leave false steps in formation energy against La and Lu, which keep it in the valence. We haven't measured them in revPBE+D3. A frozen 4f shell overstates the lanthanides' contraction. In our r²SCAN tests against measured cells, insulators' volumes were typically 2% too large with Pr or Nd and 1 to 2% too small with Dy to Tm, against 0.5% too large with Y, La or Lu."], "structure": {"cell": {"a": 3.543, "c": 5.538}, "sites": [["Dy", "2c", "1/3", "2/3", 0.25]], "relaxed_in": "revPBE+D3", "starting_structure": "a measured one from the Crystallography Open Database", "before_relaxation": {"space_group": "P6_3/mmc", "cell": {"a": 3.59, "c": 5.647}, "sites": [["Dy", "2c", "1/3", "2/3", 0.25]]}}, "values": {"volume_Å3_per_atom": 30.09, "density_g_per_cm3": 8.97, "formation_energy_eV_per_atom": 0.0, "band_gap_eV": 0.0, "magnetic_order_without_4f_moments": "none"}, "measured": ["Measured at an unlisted temperature: a = 3.590 Å and c = 5.647 Å (Spedding et al., Acta Crystallographica, 1956; COD 9010993). The relaxed volume is 4.5% smaller."], "notes_on_the_results": {"notes": ["Relaxed Dy: space group P6_3/mmc, 2 atoms in the primitive cell, 30.09 Å³ per atom, 8.97 g/cm³", "Neighbours: Dy has 12 Dy (6 at 3.44 and 6 at 3.54 Å) [anticuboctahedron].", "Formation energy: 0.000 eV per atom, from hcp Dy (space group P6_3/mmc).", "Magnetism: no moments. No lower state came from starting with parallel or opposed spins. Dy's 4f moment is left out, since its 4f electrons are held in the core.", "Band gap (revPBE+D3): none, so it is a metal. The density of states at the Fermi level, averaged over about 0.1 eV, is 1.77 per eV per atom."]}, "run_times": {"this_calculation": ["Our DFT code, revPBE+D3 single point, 6 runs: from 1 s (2 atoms, 196 k-points, spin-polarised) to 21 s (4 atoms, 576 k-points, spin-polarised, light settings) on 4 vCPUs, summing to 53 s.", "Our DFT code, revPBE+D3 relaxation, 2 runs (2 atoms): 7 s (4,332 k-points, 4 steps) and 13 s (1,764 k-points, 7 steps) on 4 vCPUs (AMD EPYC).", "Our DFT code, revPBE+D3 single point with band energies (2 atoms, 847 k-points, bands at 300 k-points): 3 s on 4 vCPUs (AMD EPYC).", "s-dftd3, D3 dispersion energies at several volumes (2 atoms): 1 s on 4 vCPUs (AMD EPYC).", "Together these used 5.1 vCPU-minutes."]}}